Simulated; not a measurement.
{"formula": "CaFe4Al8", "space_group": "I4/mmm", "property": "surface energy and work function", "of": {"face": "(1 1 0)", "terminations": ["CaFe2, with 2 Al at 1.40 Å beneath it as cut", "2 Al, with 2 Al at 0.70 Å and 2 Fe at 1.69 Å beneath it as cut"]}, "method": {"name": "r²SCAN on a slab", "program": "dft", "known_error": "In our r²SCAN tests on four faces of Fe and Ni, work functions were 0.25 to 1.0 eV too low, and Fe's mean surface energy matched measurement; other magnets' are untested."}, "notes": ["The slab was started in the crystal's magnetic order, and no other was tried at the face.", "The surface stress is rough: in our test on one face of a metal, it went from 0.8 to 1.9 N/m with the mesh and the thickness.", "The moments are sizes, for each element's outermost atoms, however deep those lie. Each is within a sphere whose radius is about 0.4 of its atom's shortest bond, so a change in that bond at the face changes the value by that alone.", "The cut breaks 25.7 Fe–Al (2.53 to 2.64 Å), 19.3 Ca–Al (2.97 to 3.20 Å), 6.4 Al–Al (2.80 Å) and 6.4 Ca–Fe (3.34 Å) bonds per nm², for the two new faces together.", "The slab's two sides differ, so its energy and stress are their means, and any pair of numbers is in the order of the terminations.", "The slab is bare and stoichiometric. A learned potential (PET-OMat) chose its cut and starting positions, from which r²SCAN relaxed it, with its middle held. A reconstruction may have been missed, and no other thickness was tried.", "The remaining notes are on the crystal's structure and ground state.", "r²SCAN can give a metal moments that are too large, or that the real one lacks, and can choose the wrong order."], "structure": {"cell": {"a": 8.757, "c": 5.032}, "sites": [["Ca", "2a", 0, 0, 0], ["Fe", "8f", 0.25, 0.25, 0.25], ["Al", "8i", 0.3392, 0, 0], ["Al", "8j", 0.2735, 0.5, 0]], "relaxed_in": "r²SCAN", "starting_structure": "a calculated one from the Materials Project", "slab": {"atoms": 26, "thickness_A": 12.4, "surface_cell": {"a": 5.03, "b": 6.68, "gamma": 67.9}}}, "values": {"mean_surface_energy_J_per_m2": 1.74, "work_function_eV": [3.1, 4.06], "mean_tensile_surface_stress_averaged_over_directions_N_per_m": 0.7, "outer_atoms_move_out_from_slab_middle_A": [{"Ca": 0.28, "Fe": -0.13}, {"Al": -0.09}], "moment_within_spheres_of_topmost_atoms_μB": [{"Fe": 2.68}, {"Fe": 2.19}], "their_moment_within_spheres_in_the_crystal_μB": [{"Fe": 2.13}, {"Fe": 2.13}]}, "ground_state": {"method": "r²SCAN", "program": "dft", "energy_above_hull_meV_per_atom": 0, "magnetic_order": "ferromagnetic"}, "notes_on_the_results": {"notes": ["Another cut of this face gives 1.84 J/m²."]}, "run_times": {"this_property": ["The learned potential PET-OMat, first guess at the structure, which DFT may not use (13 atoms): 9 s on 4 vCPUs (AMD EPYC).", "The learned potential PET-OMat, screening and relaxations of candidate slabs, 3 runs (at most 96 atoms): from 82 s (1 face) to 4.7 min (12 faces) on 16 vCPUs (AMD EPYC), summing to 7.9 min.", "r²SCAN relaxation in a fixed cell, 5 runs (spin-polarised, cell with vacuum, 5 steps): from 62 s (26 atoms, 64 k-points) to 6.8 min (78 atoms, 18 k-points) on 16 vCPUs (AMD EPYC), summing to 15 min.", "r²SCAN single point, 10 runs (spin-polarised): from 22 s (13 atoms, 11×11×11 k-mesh) to 10 min (78 atoms, 45 k-points, cell with vacuum) on 16 vCPUs (AMD EPYC), summing to 26 min.", "Together these used 13 vCPU-hours.", "These runs were for 5 cuts of its faces together."]}}